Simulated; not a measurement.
{"material": "amorphous Co₆₆Si₂₀B₁₄", "nominal_atomic_percent": {"B": 14.0, "Co": 66.0, "Si": 20.0}, "how_its_cells_were_made": "The learned potential PET-OMat-S 1.0 cooled 4 melts of about 100 atoms (starting temperature 2400 to 2600 K) at 67 to 70 K/ps, with its pressure corrected to DFT's, to 45% of their starting temperature, and then to 300 K in a few ps. VASP, in r²SCAN at one k-point, with collinear spin from a ferromagnetic start, then relaxed each glass's atoms and volume at 0 K. So fast a quench leaves more disorder than a real glass has, and the composition may really crystallise or unmix.", "cell": "Number 1 of 4. One cell's values scatter about the glass's.", "atoms_in_the_cell": {"B": 14, "Co": 66, "Si": 20}, "structure": {"method": "A learned potential's quench, relaxed in r²SCAN by VASP.", "cubic_cell_side_angstrom": 10.05, "positions_angstrom": {"B": [[0.04, 0.54, 8.14], [3.08, 5.37, 1.83], [1.42, 6.06, 1.53], [1.8, 8.14, 9.32], [6.82, 2.93, 7.26], [3.1, 1.63, 8.52], [8.31, 6.71, 1.32], [0.46, 9.51, 1.94], [7.33, 1.56, 3.38], [5.58, 2.58, 0.66], [6.37, 4.09, 0.13], [5.25, 2.34, 6.48], [4.27, 7.27, 6.27], [2.66, 0.19, 0.99]], "Co": [[8.76, 8.78, 1.27], [1.25, 6.18, 5.57], [3.27, 5.63, 7.07], [1.19, 9.82, 3.85], [1.86, 3.88, 1.3], [2.99, 7.91, 7.7], [3.29, 0.52, 3.01], [9.62, 5.36, 2.06], [6.96, 4.7, 8.15], [9.78, 9.92, 6.2], [5.58, 6.87, 7.61], [4.11, 7.01, 1.92], [7.15, 0.4, 0.91], [8.29, 4.85, 0.1], [9.16, 1.62, 4.77], [4.28, 2.56, 4.69], [1.73, 5.26, 3.42], [7.98, 7.19, 3.28], [3.35, 9.73, 9.27], [0.56, 4.71, 9.65], [6.49, 7.97, 1.48], [0.99, 4.29, 7.16], [2.15, 8.37, 1.32], [1.14, 2.17, 8.83], [4.42, 4.78, 3.21], [5.43, 0.46, 4.9], [0.76, 9.77, 9.93], [7.44, 2.72, 1.53], [1.87, 0.11, 7.52], [1.67, 2.48, 3.76], [6.44, 0.88, 7.45], [3.8, 6.54, 4.61], [3.01, 3.02, 6.93], [6.15, 6.19, 0.05], [5.29, 4.36, 6.3], [2.67, 6.13, 9.95], [8.51, 4.02, 6.17], [6.05, 7.79, 5.19], [5.47, 1.3, 2.42], [0.12, 8.32, 7.99], [6.14, 8.79, 9.15], [9.27, 5.67, 4.4], [0.34, 7.49, 2.8], [7.04, 9.58, 3.19], [6.89, 2.41, 5.3], [4.07, 0.86, 6.97], [7.58, 9.95, 5.54], [7.26, 2.44, 9.23], [4.62, 9.46, 1.19], [4.37, 4.25, 0.65], [8.62, 1.71, 7.26], [3.48, 8.95, 5.33], [1.3, 1.45, 1.59], [7.67, 8.34, 7.25], [0.21, 7.08, 0.22], [8.3, 9.89, 8.9], [6.86, 5.07, 4.56], [9.15, 6.01, 7.88], [9.21, 7.62, 5.61], [4.95, 2.83, 8.5], [9.1, 0.99, 2.47], [3.62, 1.85, 0.46], [8.5, 3.51, 3.59], [0.81, 2.05, 6.36], [7.02, 5.13, 2.1], [9.27, 1.59, 0.05]], "Si": [[4.74, 5.13, 8.67], [7.46, 6.19, 6.35], [2.39, 7.79, 3.56], [8.05, 7.41, 9.37], [5.28, 9.03, 6.96], [6.09, 3.3, 3.32], [9.14, 3.63, 8.36], [2.7, 3.83, 9.08], [4.31, 7.64, 9.77], [4.81, 8.83, 3.37], [5.41, 0.82, 9.49], [1.32, 6.36, 8.1], [1.37, 8.41, 5.94], [3.0, 4.43, 5.12], [9.76, 3.17, 1.65], [9.12, 9.14, 3.86], [5.77, 6.61, 3.3], [3.57, 2.82, 2.49], [0.43, 3.88, 4.94], [2.56, 1.04, 5.29]]}}, "density": {"method": "The volume that VASP's r²SCAN gave after the learned potential's quench.", "known_error": "Against 31 measured amorphous metals it was 3% high on average, and its root-mean-square error in a change was 9%.", "g_per_cm3": 7.53}}